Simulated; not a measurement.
{"formula": "Nb3W", "space_group": "Fm-3m", "property": "optical response and colour of a metal", "method": {"name": "r²SCAN", "program": "dft", "known_error": "In our tests on 21 metals, its reflectance near 633 nm missed the measured one by 4 percentage points in the median, but by 19 to 28 in copper, TiN and AuAl₂, and in an earlier test by 38 in VN."}, "notes": ["The spectrum is that of independent particles, without local fields or spin–orbit coupling. The free electrons' damping isn't calculated, but taken as 0.1 eV. The transitions between bands are smeared by 0.1 eV, and their lifetimes, which would smooth peaks and dips, are left out.", "A reflectance is a flat surface's at normal incidence, and the colour is that of its mirror reflection in daylight. They and ε are means over polarisations. The film is free-standing and has that mean ε, and the sunlight is AM1.5G. The sphere is far smaller than the wavelength, and a value for a range is a mean over photon energy.", "The lowest plasmon is taken as the first energy at which ε₁ rises through zero with an ε₂ under 2, or under 5 if that zero is sharp. The strongest peak of energy loss can lie far higher. Over 8 eV ε₁ often grazes zero, so the plasmon can be many eV wide, and another zero could have counted. Its energy hasn't been tested against measurement."], "values": {"unscreened_plasma_energy_of_free_electrons_eV": 8.56, "lowest_plasmon_eV": 11.67, "interband_onset_eV": null, "reflectance_percent": {"450 nm": 55, "550 nm": 56, "633 nm": 57, "650 nm": 58}, "permittivity_at_633_nm": {"ε1": -2.4, "ε2": 21}, "interband_ε2": {"0.5 eV": 30, "0.75 eV": 13, "1 eV": 12, "1.25 eV": 13, "1.5 eV": 17, "2 eV": 20, "3 eV": 21, "5 eV": 24}, "plasmonic_quality_−ε1/ε2_at_633_nm": 0.12, "colour_CIELAB": {"L*": 79, "a*": 1, "b*": 0, "C*": 1}, "sunlight_absorbed_by_an_opaque_piece_percent": 32, "daylight_through_a_10_nm_film_percent": 20, "absorption_of_a_small_sphere_in_water_um2_per_um3": {"400 to 700 nm": 12, "700 to 1350 nm": 4.7}, "mean_interband_ε2_from_800_to_2500_nm": 15}, "structure": {"cell": {"a": 6.523}, "sites": [["Nb", "4a", 0, 0, 0], ["Nb", "8c", 0.25, 0.25, 0.25], ["W", "4b", 0.5, 0.5, 0.5]], "relaxed_in": "r²SCAN", "starting_structure": "a calculated one from the Open Quantum Materials Database"}, "ground_state": {"method": "r²SCAN", "program": "dft", "energy_above_hull_meV_per_atom": 9, "magnetic_order": "none"}, "notes_on_the_results": {"notes": ["The mean ε₁ first rises through zero at 2.51 eV, but with an ε₂ of 21 that is too damped to count as a plasmon. The lowest zero that is sharp, or has little loss, is the plasmon at 11.67 eV.", "Up to 8 eV, the mean ε₂ of the transitions between bands has local peaks of 21 at 2.8 eV and 26 at 4.9 eV. It is already over 1 at 0.3 eV, the lowest energy that is looked at, so no onset is given. A clear window, in which it stays under 1 just above the plasmon, is looked for only where the plasmon lies under 5 eV.", "Between 0.5 and 5 eV, a small sphere of it in water absorbs with its most prominent peak at 3.84 eV, where its cross-section for each volume is 28 μm² per μm³ and ε is 0.11 + 14i. The sphere's plasmon needs ε₁ near −3.5 and a small ε₂."]}, "run_times": {"this_property": ["r²SCAN single point with independent-particle optics (4 atoms, 1,024 k-points, 42 empty bands): 75 s on 4 vCPUs (AMD EPYC)."]}}